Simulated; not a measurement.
{"formula": "MgPdPt2O6", "space_group": "Cmmm", "property": "point defect", "of": {"defect": "Pd on Pt's site"}, "method": {"name": "r²SCAN supercell at one k-point, searched from several starting structures in PBEsol, corrected for its size, and set against HSE06's band edges", "program": "VASP 6.6.1, with our DFT code for the band edges and the permittivity, and pydefect 0.10.1 for the correction"}, "notes": ["Charges from 0 to −4 were calculated, in a supercell of 80 atoms whose images lie 9.5 Å apart. There, at one mean-value k-point, away from Γ, VASP relaxed 15 defect structures with PBEsol, and then, with r²SCAN, the best at each charge that the defect held. A relaxation stops, often at its first step in the second functional, once it is predicted to gain under 4 meV more in the first or 8 meV in the second, and that gain is counted. One that runs out of steps may have up to 50 meV left. The size correction (after Kumagai and Oba) uses a static permittivity of 11.5 to 13.6 by axis.", "Each charge's spin was chosen at a k-point that splits degenerate levels, and in PBEsol unless another came close there, so a higher one may be the true one. Only the nearest neighbours are listed, so longer bonds may be left out."], "caution": "Some of these results are doubtful; see the notes after them.", "values": {"host_band_gap_eV": 2.17, "stable_charges": [0, -1], "further_charges_may_be_stable": true, "transition_levels": [{"charges": "0/-1", "above_valence_band_eV": 1.48, "below_conduction_band_eV": 0.69}], "formation_energy_with_fermi_level_at_valence_band_top_eV": {"0": 0.41, "-1": 1.9}, "formation_energy_with_fermi_level_in_mid_gap_eV": 0.41, "growth_for_these_energies": {"chemical_potentials_from_elements_at_0_K_eV": {"Pd": -0.09, "Pt": -0.01}, "in_equilibrium_with": ["solid PdO from the Materials Project", "solid PdPt₃ from Alexandria", "solid Mg₆PtO₈ from our own calculations"]}, "unpaired_electrons": {"0": 0, "-1": 1}, "capture_of_a_carrier": {"charge_before": -1, "captures": "hole", "zero_phonon_line_eV": 1.48, "relaxation_energy_eV": 0.23, "mean_phonon_energy_meV": 49, "huang_rhys_factor": 4.7, "classical_barrier_to_nonradiative_capture_eV": 1.7, "emission_peak_if_radiative_eV": 1.25, "emission_width_at_300_K_eV": 0.29}}, "structure": {"cell": {"a": 7.079, "b": 9.92, "c": 3.17}, "sites": [["Mg", "2a", 0, 0, 0], ["Pd", "2b", 0.5, 0, 0], ["Pt", "4f", 0.25, 0.25, 0.5], ["O", "4j", 0, 0.1482, 0.5], ["O", "8p", 0.2125, 0.3723, 0]], "relaxed_in": "r²SCAN", "starting_structure": "a calculated one from the Open Quantum Materials Database"}, "ground_state": {"method": "r²SCAN", "program": "our DFT code", "energy_above_hull_meV_per_atom": 0, "magnetic_order": "none"}, "notes_on_the_results": {"notes": ["Aligned by the mean electrostatic potential, HSE06's valence-band top lies 0.78 eV below r²SCAN's, and its conduction-band bottom 0.45 eV above r²SCAN's, whose gap is 0.94 eV with the supercell's settings. These values leave out spin–orbit coupling, which hardly changes the ground state's gap. Unless it is said below, a deep level stays put while those edges move, so its depth changes by that edge's shift.", "At a charge of −1, with one unpaired electron and 53% of the atoms' spin on one Pd, it has 6 O at 2.03 to 2.09 Å, where Pt had 6 O at 2.02 Å. At a charge of 0, it has 6 O at 2.01 to 2.04 Å, where Pt had 6 O at 2.02 Å.", "By these energies the crystal can't form from O₂ at 1000 K and 1 bar (−1.10 eV for O), so the growth that needs the least of that gas is taken, whether or not it is the best.", "At a charge of −1 the defect can capture a hole from the valence-band top, which frees 1.48 eV. The atoms then move, by 1.4 amu^½ Å in mass-weighted distance, and give 0.23 eV to phonons, so the emission peaks at 1.25 eV. Of that relaxation, 0.06 eV is the correction for the cell's size, mostly for the ions' polarisation beyond it. The motion and its forces are only those within the cell. By the forces that set off that motion, the phonons' mean energy is 49 meV, and so the Huang–Rhys factor is 4.7. That makes the band 0.25 eV wide at half its height in the cold, and 0.29 eV at 300 K. The two states' parabolas cross 1.7 eV up, which is the classical barrier to capture without light. Any error in HSE06's gap passes into these energies. Stiff modes rule the phonons' mean energy, so the Huang–Rhys factor is a lower bound. This isn't the light of a transition within Pd's own d or f shells, which wasn't calculated. In our tests in GaN, this method's emission peaks were 0.15 to 0.9 eV too low.", "Where Pd has a partly filled d or f shell, its levels are less sure, since r²SCAN misplaces such a shell. No run was made at a positive charge, since the search stops where PBEsol shows no level of the defect's own for more holes, so such a state isn't ruled out.", "These numbers aren't settled, and are only for information. With the Fermi level at the valence-band top, the formation energy came out at 5.05 eV at a charge of −2.", "With the Fermi level less than 0.27 eV below the conduction-band bottom its energy is below zero, so it would form until it had pushed the Fermi level back.", "The remaining notes are on the crystal's structure and ground state.", "In our tests on compounds of Rh, Ir, Pd, Pt or Au with oxygen or a halogen, so narrow a gap in r²SCAN was typically 45 to 65% narrower than HSE06's, which may itself be too wide."], "on_the_method": {"known_error": "This sort of defect wasn't checked systematically, but donors' levels deeper than 0.1 eV were 0.4 eV from measured ones on average, and anion vacancies' 0.6 eV; formation energies were 0.5 eV off for Schottky and Frenkel pairs, nearly all in halides, and a like calculation of neutral oxygen vacancies was 0.8 eV off."}}, "run_times": {"this_property": ["Our DFT code, r²SCAN single point (10 atoms, 105 k-points): 7 s on 4 vCPUs (AMD EPYC).", "Our DFT code, HSE06 single point with band energies (10 atoms, 150 k-points, bands at 5 k-points): 94 s on 16 vCPUs (AMD EPYC).", "Our DFT code, r²SCAN single point with band energies (10 atoms, 150 k-points, bands at 4 k-points): 8 s on 4 vCPUs (AMD EPYC).", "Our DFT code, r²SCAN DFPT Γ-point phonons, permittivity and Born charges with their ground state (10 atoms, 240 k-points, further k-points of its own for the field's response): 43 s on 16 vCPUs (AMD EPYC).", "pydefect, finite-size charge corrections, 16 runs: 2 to 4 s each on 4 vCPUs (Intel Xeon), summing to 35 s.", "Its runs, timed or not, include those on the perfect crystal, and any on an element, but not those behind its hull of competing phases."]}}